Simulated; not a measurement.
{"formula": "NH4BAsO4F", "space_group": "Cc", "property": "orbital make-up of the electronic states", "method": {"name": "r²SCAN+rVV10, with Löwdin's projections of the states", "program": "our DFT code", "known_error": "In our tests on 61 crystals, our DFT code and VASP agreed within 0.05 eV on a centre and 1 point on a share nine times in ten, but another choice of orbitals often changes a share by 10 to 60% of itself, and typically moves a centre by 0.1 eV, or by 0.3 for an early metal's d and 0.7 for a metal's p."}, "notes": ["Our DFT code projects the states on free atoms' orbitals, made orthogonal by Löwdin's method, and our own script averages over energy, so counts and shares are approximate.", "A shell's centre is the mean energy of the middle 80% of its filled states, over all its element's atoms, and its marks are the means around their 10% and 90% points. Its count includes its share of the bonds, so a formally empty shell has one too.", "What a shell has below the lowest energy that is counted, as in the 2s bands of N, O and F, is left out, so its count can be short.", "Energies are from the valence-band top, and states are counted down to −12 eV, or −17 for As 4s. A shell may have gaps between its marks, so its centre is a mean and needn't be a level. Weight in a distant band can pull a mark far out, and the centre too.", "The shares of the highest filled and the lowest empty state are means over any states that are degenerate with them. Those within 0.3 eV can differ, since a flatter band nearby can outweigh that state.", "The rest of the states lies in shells that aren't named, such as most elements' outer s, or in no orbital, as between the atoms.", "The remaining notes are on the crystal's structure and ground state.", "The gap in r²SCAN+rVV10 is typically 20 to 30% too narrow, by our tests."], "structure": {"cell": {"a": 4.404, "b": 8.079, "c": 12.468, "beta": 90.14}, "sites": [["N", "4a", 0, 0.1487, 0], ["H", "4a", 0.013, 0.2666, 0.032], ["H", "4a", 0.198, 0.0863, 0.0164], ["H", "4a", 0.3227, 0.4144, 0.5357], ["H", "4a", 0.4634, 0.3455, 0.4193], ["B", "4a", 0.3899, 0.3399, 0.8052], ["As", "4a", 0.397, 0.0174, 0.7223], ["O", "4a", 0.0164, 0.4695, 0.0975], ["O", "4a", 0.1179, 0.1286, 0.2226], ["O", "4a", 0.1658, 0.4736, 0.8169], ["O", "4a", 0.2236, 0.1896, 0.7729], ["F", "4a", 0.0249, 0.1777, 0.4064]], "relaxed_in": "r²SCAN+rVV10", "starting_structure": "a calculated one from the Materials Project"}, "values": {"filled_shells": {"N 2p": {"electrons_per_atom": 4.2, "centre_eV": -5.82, "lower_mark_eV": -6.2, "upper_mark_eV": -3.7}, "H 1s": {"electrons_per_atom": 0.5, "centre_eV": -5.91, "lower_mark_eV": -6.3, "upper_mark_eV": -5.1}, "B 2p": {"electrons_per_atom": 1.0, "centre_eV": -5.34, "lower_mark_eV": -8.2, "upper_mark_eV": -2.7}, "As 4s": {"electrons_per_atom": 0.6, "centre_eV": -8.7, "lower_mark_eV": -9.7, "upper_mark_eV": -4.4}, "As 4p": {"electrons_per_atom": 1.2, "centre_eV": -4.57, "lower_mark_eV": -7.1, "upper_mark_eV": -1.7}, "O 2p": {"electrons_per_atom": 4.9, "centre_eV": -2.12, "lower_mark_eV": -6.8, "upper_mark_eV": -0.2}, "F 2p": {"electrons_per_atom": 5.6, "centre_eV": -3.04, "lower_mark_eV": -5.7, "upper_mark_eV": -1.1}}, "shares_within_0.3_eV_of_the_valence_band_top_percent": {"O 2p": 93, "N 2p": 3, "F 2p": 1, "As 4p": 1, "the rest": 2}, "shares_within_0.3_eV_of_the_conduction_band_bottom_percent": {"As 4s": 30, "O 2p": 22, "H 1s": 15, "B 2p": 1, "As 4p": 1, "the rest": 31}, "shares_of_the_highest_filled_state_percent": {"O 2p": 94, "N 2p": 3, "F 2p": 1, "the rest": 1}, "shares_of_the_lowest_empty_state_percent": {"As 4s": 29, "O 2p": 20, "H 1s": 17, "the rest": 34}}, "ground_state": {"method": "r²SCAN+rVV10", "program": "our DFT code", "energy_above_hull_meV_per_atom": 20, "magnetic_order": "none"}, "run_times": {"this_property": ["Our DFT code, r²SCAN+rVV10 single point with density of states (24 atoms, 147 k-points, 980-point k-mesh for the density of states): 54 s on 16 vCPUs (AMD EPYC)."]}}